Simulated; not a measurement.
{"formula": "LaIrGaN", "space_group": "P4/nmm", "property": "plasma frequency and Fermi velocity", "method": {"name": "r²SCAN", "program": "The DFT code and BoltzTraP2 26.3.1", "known_error": "In our tests on 28 metals, its plasma frequencies missed the measured ones by 13% in the median and were mostly too high, most of all in the magnets Fe and FeSn, at 1.7 and 2.6 times the measured."}, "notes": ["BoltzTraP2 interpolated the bands from 16830 irreducible k-points. The sums over the Fermi surface are at 300 K, without spin–orbit coupling. The plasma frequency is Drude's, unscreened. All electrons are taken to have one mean free path λ, which isn't calculated. Correlations that make electrons heavier are left out."], "structure": {"origin_choice": 2, "cell": {"a": 3.999, "c": 8.743}, "sites": [["La", "2c", 0.25, 0.25, 0.3502], ["Ir", "2a", 0.75, 0.25, 0], ["Ga", "2c", 0.25, 0.25, 0.8383], ["N", "2c", 0.25, 0.25, 0.6178]], "relaxed_in": "r²SCAN", "starting_structure": "a calculated one from the Alexandria database"}, "values": {"plasma_frequency_eV": 3.14, "rms_fermi_velocity_1e5_m_per_s": 4.36, "resistivity_times_mean_free_path_1e-16_ohm_m2": 23.0, "lowest_plasma_frequency_eV": 2.24, "highest_plasma_frequency_eV": 3.51, "resistivity_times_mean_free_path_along_best_axis_1e-16_ohm_m2": 18.7, "resistivity_times_mean_free_path_along_worst_axis_1e-16_ohm_m2": 42.9}, "ground_state": {"method": "r²SCAN", "program": "dft", "energy_above_hull_meV_per_atom": 36, "magnetic_order": "none"}, "notes_on_the_results": {"notes": ["The plasma frequency is 3.51 eV in the ab plane and 2.24 along c, with a root mean square of 3.14. On their own k-mesh, these sums have 0.35 states per eV and atom at the Fermi level.", "The resistivity times λ is 18.7 × 10⁻¹⁶ Ω m² in the ab plane and 42.9 along c, with a harmonic mean of 23.0."]}, "run_times": {"this_property": ["r²SCAN single point with band energies, 2 runs (8 atoms, 294 k-points): 13 s (bands at 65 k-points) and 17 s (bands at 147 k-points) on 4 vCPUs.", "r²SCAN single point with band energies, 23 runs (8 atoms, 294 k-points): from 8 s (bands at 360 k-points) to 33 s (bands at 1,870 k-points) on 16 vCPUs (AMD EPYC), summing to 8.5 min.", "BoltzTraP2, band interpolation and Boltzmann transport, 5 runs (8 atoms, 5 bands): from 3 s (65 irreducible k-points) to 38 s (2,312 irreducible k-points) on 4 vCPUs (AMD EPYC), summing to 59 s.", "BoltzTraP2, band interpolation and Boltzmann transport, 2 runs (8 atoms, 5 bands): 2.9 min (6,300 irreducible k-points) and 26 min (16,830 irreducible k-points) on 32 vCPUs.", "Together these used 18 vCPU-hours."]}}